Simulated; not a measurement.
{"formula": "Fr2LiEuCl6", "space_group": "Fm-3m", "property": "orbital make-up of the electronic states", "method": {"name": "r²SCAN+rVV10, with Löwdin's projections of the states", "program": "our DFT code", "known_error": "In our tests on 61 crystals, our DFT code and VASP agreed within 0.05 eV on a centre and 1 point on a share nine times in ten, but another choice of orbitals often changes a share by 10 to 60% of itself, and typically moves a centre by 0.1 eV, or by 0.3 for an early metal's d and 0.7 for a metal's p."}, "notes": ["Our DFT code projects the states on free atoms' orbitals, made orthogonal by Löwdin's method, and our own script averages over energy, so counts and shares are approximate.", "A shell's centre is the mean energy of the middle 80% of its filled states, over all its element's atoms, and its marks are the means around their 10% and 90% points. Its count includes its share of the bonds, so a formally empty shell has one too.", "Energies are from the valence-band top, and states are counted down to −12 eV, or −17 for Eu 5d and Cl 3p. A shell may have gaps between its marks, so its centre is a mean and needn't be a level. Weight in a distant band can pull a mark far out, and the centre too.", "The shares of the highest filled and the lowest empty state are means over any states that are degenerate with them. Those within 0.3 eV can differ, since a flatter band nearby can outweigh that state.", "The rest of the states lies in shells that aren't named, such as most elements' outer s, or in no orbital, as between the atoms. Most metals' empty p shells aren't projected on, so their neighbours' counts and shares take in part of that weight.", "The d shell of Eu is wide enough to take in part of the neighbours' states, so its weight in the filled states can be too high.", "These states are calculated without spin–orbit coupling, which would split Eu 4f.", "The remaining notes are on the crystal's structure and ground state.", "Nearly all the compounds of Fr from which the hull is built are copies of like elements' compounds, so a missing competing phase is likelier than usual.", "r²SCAN puts Eu's filled 4f levels too high, which narrows the gap of a compound of divalent Eu or closes it, and its volume can be 5% too small. It also binds trivalent Eu too weakly, by about 0.6 eV for each Eu atom beyond its usual error, in our test against measurement.", "Beside the open 4f shell of trivalent Ce, Eu or Yb, the gap in r²SCAN+rVV10 usually opens at the 4f levels, and was 4 to 8 times too narrow in our tests on five oxides.", "r²SCAN+rVV10 can choose the wrong magnetic order, or give one to a crystal that really has none."], "caution": "The crystal's structure or ground state is in some doubt; see the notes after the results.", "values": {"filled_shells": {"Eu 5d": {"electrons_per_atom": 1.8, "centre_eV": null, "lower_mark_eV": null, "upper_mark_eV": -1.2}, "Eu 4f": {"electrons_per_atom": 6.3, "centre_eV": -1.02, "lower_mark_eV": -1.6, "upper_mark_eV": -0.3}, "Cl 3p": {"electrons_per_atom": 5.6, "centre_eV": -1.17, "lower_mark_eV": -2.3, "upper_mark_eV": -0.4}}, "shares_within_0.3_eV_of_the_valence_band_top_percent": {"Cl 3p": 74, "Eu 4f": 25, "the rest": 1}, "shares_within_0.3_eV_of_the_conduction_band_bottom_percent": {"Eu 4f": 77, "Cl 3p": 21, "the rest": 1}, "shares_of_the_highest_filled_state_percent": {"Cl 3p": 71, "Eu 4f": 27, "the rest": 2}, "shares_of_the_lowest_empty_state_percent": {"Eu 4f": 91, "Cl 3p": 7, "the rest": 2}, "other_spins_edge_below_the_valence_band_top_eV": 0.2, "other_spins_edge_above_the_conduction_band_bottom_eV": 4.09, "top_and_bottom_have_opposite_spins": false}, "structure": {"cell": {"a": 10.534}, "sites": [["Fr", "8c", 0.25, 0.25, 0.25], ["Li", "4a", 0, 0, 0], ["Eu", "4b", 0.5, 0.5, 0.5], ["Cl", "24e", 0.2454, 0, 0]], "relaxed_in": "r²SCAN+rVV10", "starting_structure": "a guess, made by putting other elements into another crystal's structure, with its cell estimated from like compounds, by learned potentials and a fit to DFT's volumes"}, "ground_state": {"method": "r²SCAN+rVV10", "program": "our DFT code", "energy_above_hull_meV_per_atom": 0, "magnetic_order": "ferromagnetic", "kind_of_order_is_decided_in_this_method": false}, "notes_on_the_results": {"notes": ["Part of Eu 5d lies far down, among the s bands, which pull its lower mark down to −13.5 eV, and can pull its centre too, which comes out at −4.14 eV, so neither is given as a value.", "The remaining notes are on the crystal's structure and ground state.", "Its Eu has a moment of about 6 μB, which marks it as trivalent, or nearly so. The real trivalent ion has no moment in its ground state, since its orbital moment, which is left out here, cancels its spin. r²SCAN+rVV10 also puts its one empty majority-spin 4f level at or just above the Fermi level, which closes any real gap or makes it far too narrow.", "The magnetic order is undecided, since the lowest states are too close to rank with confidence. The spins lie 7.4 Å or more apart and hardly couple, so they would be paramagnetic at all but the lowest temperatures.", "A distortion to a lower symmetry strains the crystal by up to 0.8%, which is averaged out in the structure that is given."]}, "run_times": {"this_property": ["Our DFT code, r²SCAN+rVV10 single point with density of states (10 atoms, 5×5×5 k-mesh, 9×9×9 k-mesh for the density of states, spin-polarised): 51 s on 16 vCPUs (Intel Xeon)."]}}